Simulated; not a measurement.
{"material": "amorphous Si₃₈C₃₂N₃₀ at 2.370 g/cm³", "family": "covalent amorphous films", "design": {"base": "Si", "second": "N", "second_percent": 30, "third": "C", "third_percent": 32, "fourth": null, "fourth_percent": 0, "packing": 81}, "nominal_atomic_percent": {"C": 32.0, "N": 30.0, "Si": 38.0}, "method": "One cell of this glass, which learned potentials quenched from the melt and DFT then relaxed. One cell's values scatter about the glass's. Springs hindered gas molecules from forming while it was hot, and where there is Si they also hinder any O from bonding to C or H. The density is an input. So fast a quench leaves far more dangling bonds than a real film has, and the composition may really crystallise or unmix. VASP then calculated the cells in r²SCAN+rVV10 at one k-point, without spin. A cell counts as relaxed if no force is over 0.15 eV/Å. A learned potential proposes how the ions follow a strain or a field, and directions in which it slides are pinned. That can leave one cell's modulus a fifth too high. The moduli are Voigt's averages, an upper bound. Neighbours are counted within 0.4 Å of the sum of their covalent radii but not across four-membered rings, and their means are over the atoms other than hydrogen. The mean bond length averages each kind of bond's median, and leaves out bonds to hydrogen. The formation energy is from the elements' crystals and molecules, whose runs had their own cutoff and k-meshes, with no correction. The electrons' responses are plain r²SCAN's. The spectrum is of independent electrons on a finer mesh, with the empty bands raised by HSE06's shift. The index is at 633 nm, from ε∞ in a finite field, with that spectrum's dispersion. A defect's absorption can pull a cell's index below √ε∞.", "check_against_measurements": {"summary": "Against measurements on deposited films, at their measured densities, this method's mean error, and its root-mean-square error in a change, were: Young's modulus 15% high and 31% (9 cases, and 4 with no value); index 31% high and 76% (10 cases, and 7 with no value); dielectric constant κ 4% low and 23% (13 cases, and 1 with no value). Over amorphous materials of all sorts, they were 1% high and 2% for 50 bond lengths, and 1% high and 13% for 53 coordination numbers. The index did no better than predicting no change. No formation energy or thermal conductivity was compared.", "properties": {"Young's modulus": {"bar": "missed, with an error in a change of 31%, against a bar of 22% and 143% for predicting no change", "least_change_taken_as_resolved": "37%"}, "dielectric constant κ": {"bar": "missed, with an error in a change of 23%, against a bar of 15% and 40% for predicting no change", "least_change_taken_as_resolved": "27%"}, "mean bond length": {"bar": "missed, with an error in a change of 2.7% among films, against a bar of 2% and 22% for predicting no change", "least_change_taken_as_resolved": "4%"}, "mean coordination number": {"bar": "missed, with an error in a change of 13% (15% among films), against a bar of 10% and 69% for predicting no change", "least_change_taken_as_resolved": "17%"}}, "failed": {"refractive index": "an error in a change of 76%, against a bar of 3.5% and 18% for predicting no change"}}, "atoms_in_the_cell": {"C": 32, "N": 30, "Si": 38}, "density_g_per_cm3": 2.37, "youngs_modulus_gpa": 187.112, "mean_coordination": 3.38, "mean_bond_length_angstrom": 1.772, "formation_energy_ev_per_atom": -0.211, "pressure_gpa": -5.599, "bulk_modulus_gpa": 115.163, "shear_modulus_gpa": 76.111, "hse06_gap_between_levels_at_gamma_ev": 0.459, "failures": ["It gave no response to a field. Its ε∞ was very uneven or far too large, as a level in the gap can make it, and is left out."], "structure_from_the_learned_potential": {"cubic_cell_side_angstrom": 10.946, "positions_angstrom": {"C": [[8.252, 1.987, 2.114], [0.346, 7.28, 9.483], [10.614, 2.364, 4.429], [1.145, 1.408, 8.39], [1.283, 4.354, 7.295], [0.439, 6.552, 10.653], [1.222, 5.338, 10.792], [5.434, 0.433, 10.777], [4.379, 9.428, 9.167], [6.197, 7.604, 8.51], [1.761, 4.838, 9.532], [6.613, 10.764, 0.138], [10.613, 10.075, 4.896], [1.957, 4.214, 6.182], [5.816, 0.298, 2.723], [3.445, 10.93, 7.202], [1.696, 7.698, 5.734], [1.444, 5.427, 8.312], [4.599, 0.3, 2.885], [1.087, 7.741, 7.087], [10.574, 3.814, 1.926], [6.523, 2.651, 6.214], [7.545, 2.56, 5.548], [10.301, 9.28, 3.66], [1.012, 4.146, 2.521], [2.651, 4.082, 5.059], [4.0, 10.132, 8.061], [5.292, 8.39, 9.388], [3.848, 5.062, 4.888], [0.03, 10.175, 9.111], [0.631, 0.399, 9.475], [0.992, 6.845, 8.2]], "N": [[4.59, 7.231, 6.317], [5.204, 4.734, 7.8], [1.809, 7.048, 1.956], [10.072, 6.679, 2.542], [9.964, 9.725, 6.21], [8.633, 8.455, 10.109], [2.291, 9.5, 3.205], [6.851, 2.915, 9.118], [7.884, 5.038, 1.891], [4.118, 3.279, 10.345], [8.433, 9.97, 1.686], [9.418, 3.411, 7.19], [10.791, 0.713, 1.639], [3.748, 5.038, 1.781], [9.999, 3.563, 9.6], [7.686, 7.125, 3.591], [5.972, 3.339, 0.872], [1.303, 2.605, 0.081], [3.979, 8.654, 0.909], [7.825, 5.55, 8.96], [8.974, 4.706, 4.407], [2.473, 1.993, 8.704], [5.193, 5.889, 10.529], [6.644, 7.708, 1.045], [2.567, 0.15, 0.885], [9.294, 7.207, 5.417], [10.819, 8.935, 0.855], [6.758, 6.012, 6.02], [3.93, 7.35, 3.545], [1.885, 1.284, 3.656]], "Si": [[6.84, 6.463, 2.28], [2.038, 5.338, 1.634], [8.474, 3.907, 8.749], [3.046, 8.184, 2.337], [0.033, 3.787, 0.098], [8.054, 6.079, 4.966], [0.332, 9.508, 7.369], [1.608, 0.335, 6.827], [0.225, 7.347, 1.379], [3.339, 6.999, 5.171], [10.018, 2.105, 2.504], [6.05, 5.773, 8.979], [10.907, 3.114, 8.077], [5.734, 3.083, 7.782], [10.371, 8.797, 10.123], [6.259, 7.716, 6.608], [9.335, 7.729, 3.727], [7.407, 3.438, 1.687], [4.559, 5.753, 3.165], [1.49, 3.058, 3.859], [2.777, 0.163, 2.71], [10.136, 10.054, 1.957], [5.096, 5.53, 6.244], [7.396, 0.428, 1.761], [4.718, 4.493, 0.47], [1.064, 0.913, 0.346], [3.993, 1.506, 8.084], [5.181, 7.606, 0.112], [9.256, 3.267, 5.385], [2.489, 3.172, 9.919], [7.561, 9.097, 0.444], [8.796, 8.388, 6.536], [9.45, 5.068, 2.719], [8.095, 7.414, 8.796], [3.877, 10.212, 0.046], [5.622, 2.331, 10.408], [1.167, 8.902, 4.421], [0.589, 0.818, 4.826]]}}, "structure_relaxed_by_dft": {"cubic_cell_side_angstrom": 10.946, "positions_angstrom": {"C": [[8.265, 2.01, 2.15], [0.353, 7.277, 9.468], [10.628, 2.392, 4.435], [1.177, 1.335, 8.395], [1.24, 4.242, 7.312], [0.435, 6.536, 10.634], [1.204, 5.322, 10.75], [5.449, 0.428, 10.783], [4.333, 9.472, 9.179], [6.188, 7.613, 8.522], [1.726, 4.828, 9.497], [6.643, 10.786, 0.134], [10.575, 10.112, 4.88], [1.974, 4.095, 6.218], [5.835, 0.303, 2.708], [3.417, 10.891, 7.08], [1.664, 7.712, 5.727], [1.361, 5.409, 8.26], [4.624, 0.31, 2.924], [1.027, 7.736, 7.044], [10.581, 3.837, 1.926], [6.524, 2.685, 6.185], [7.562, 2.579, 5.534], [10.318, 9.291, 3.662], [1.025, 4.15, 2.508], [2.642, 4.109, 5.074], [4.097, 10.422, 8.143], [5.222, 8.426, 9.376], [3.882, 5.038, 4.909], [10.935, 10.165, 9.106], [0.65, 0.361, 9.48], [0.976, 6.834, 8.175]], "N": [[4.585, 7.21, 6.31], [5.204, 4.713, 7.792], [1.814, 7.048, 1.915], [10.087, 6.691, 2.541], [9.919, 9.761, 6.178], [8.611, 8.446, 10.146], [2.3, 9.504, 3.2], [6.841, 2.91, 9.114], [7.889, 5.052, 1.911], [4.122, 3.278, 10.348], [8.441, 9.974, 1.722], [9.43, 3.393, 7.207], [10.803, 0.724, 1.64], [3.76, 5.034, 1.783], [9.979, 3.504, 9.61], [7.703, 7.133, 3.596], [6.001, 3.368, 0.869], [1.312, 2.601, 0.074], [3.977, 8.648, 0.917], [7.811, 5.538, 8.958], [8.985, 4.727, 4.428], [2.508, 1.915, 8.736], [5.175, 5.895, 10.517], [6.629, 7.689, 1.047], [2.605, 0.16, 0.909], [9.315, 7.232, 5.43], [10.823, 8.94, 0.85], [6.78, 6.065, 6.046], [3.904, 7.318, 3.54], [1.899, 1.305, 3.677]], "Si": [[6.85, 6.464, 2.282], [2.053, 5.334, 1.623], [8.46, 3.881, 8.756], [3.045, 8.182, 2.329], [0.029, 3.766, 0.086], [8.073, 6.101, 4.991], [0.271, 9.509, 7.354], [1.617, 0.292, 6.823], [0.222, 7.344, 1.361], [3.341, 6.978, 5.172], [10.037, 2.123, 2.51], [6.029, 5.773, 8.967], [10.914, 3.02, 8.108], [5.712, 3.04, 7.768], [10.343, 8.791, 10.118], [6.235, 7.738, 6.625], [9.35, 7.727, 3.731], [7.422, 3.453, 1.704], [4.58, 5.741, 3.174], [1.474, 3.082, 3.866], [2.806, 0.173, 2.726], [10.145, 10.068, 1.94], [5.13, 5.515, 6.251], [7.428, 0.462, 1.735], [4.726, 4.499, 0.464], [1.102, 0.903, 0.356], [4.011, 1.399, 8.037], [5.164, 7.612, 0.091], [9.265, 3.288, 5.405], [2.497, 3.15, 9.878], [7.542, 9.094, 0.485], [8.747, 8.428, 6.506], [9.453, 5.082, 2.728], [8.049, 7.4, 8.837], [3.899, 10.205, 0.031], [5.648, 2.34, 10.437], [1.142, 8.916, 4.379], [0.6, 0.852, 4.848]]}}, "run_times": ["melt and quenches on learned NEPs in LAMMPS, and an anneal on PET-MAD-S 1.6, 6 runs (100 atoms): 4,368 to 4,687 s each on 4 vCPUs (AMD EPYC).", "r²SCAN+rVV10 relaxation in VASP, 6 runs (100 atoms): 559 to 1,169 s each on 16 vCPUs (AMD EPYC).", "r²SCAN response to a field in VASP, with no result, 2 runs: 50 to 104 s each on 16 vCPUs (AMD EPYC, Intel Xeon).", "r²SCAN+rVV10 elastic constants in VASP, 6 runs (100 atoms): 763 to 1,406 s each on 16 vCPUs (AMD EPYC, Intel Xeon).", "HSE06 levels in VASP, 4 runs (100 atoms): 102 to 813 s each on 16 vCPUs (AMD EPYC).", "r²SCAN optical spectrum in VASP, 4 runs (100 atoms): 353 to 846 s each on 16 vCPUs (AMD EPYC, Intel Xeon).", "r²SCAN response to a field in VASP, 2 runs (100 atoms): 1,037 to 2,872 s each on 16 vCPUs (AMD EPYC, Intel Xeon).", "a step, with no result, 2 runs: 5,781 to 14,867 s each on 16 vCPUs (AMD EPYC, Intel Xeon).", "r²SCAN+rVV10 force constants in VASP, 2 runs (100 atoms): 518 to 855 s each on 16 vCPUs (AMD EPYC, Intel Xeon)."]}